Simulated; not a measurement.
{"material": "monolayer WSSe (S side down) on Sn(101)", "family": "contacts to monolayer semiconductors", "design": {"channel": "S-down-WSSe", "contact": "Sn", "face": "(101)"}, "system": "monolayer WSSe (S side down) on Sn(101)", "channel": "WSSe (S side down)", "contact": "Sn", "contact_structure": "white tin", "contact_face": "(101)", "method": "One unstrained sheet on a slab of the contact, relaxed in r²SCAN+rVV10 by our DFT code, with 0.1 eV of Gaussian smearing, from a structure that the learned potential PET-MAD had chosen and relaxed. The free sheet's HSE06 band edges, with spin–orbit shifts from r²SCAN in VASP, are placed by the electrostatic potential at the sheet's innermost atoms. The values are the cells' weighted mean.", "check_against_measurements": {"summary": "Against published spectra of 18 monolayers on clean conductors (such as those of Bruix et al.), hole barriers were 0.20 eV off (root mean square, and 0.64 at worst), and the change from one channel to another 0.13 eV off, while three monolayer transistors' electron barriers (Xing et al. and Liu et al.) were 0.16 to 0.63 eV under the calculated ones. The change from one contact to another is much less sure: in those spectra it was 0.23 eV off, no better than predicting no change (0.20), and in devices, mostly of thicker flakes that were calculated as one sheet, it was 0.34 eV off against 0.42, a gain that rests on one laboratory's series, with only 5 of 14 large calculated changes measured at half their size or more. One more measured contact gave no result, as its relaxation didn't settle. A later comparison, with one spectrum each of MoSSe, WSSe, PtTe₂, phosphorene, arsenene and PbI₂ (such as that of Sakano et al.), was worse: their hole barriers were 0.38 eV off (0.73 for phosphorene), and a change of channel 0.41 eV, against 0.73 for predicting none. Beyond those, only the dichalcogenides of Mo and W, PtSe₂, InSe and GaSe were compared. The other properties, the metallic compounds and most of the other contacts weren't.", "properties": {"electron barrier": {"bar": "missed, with an error of 0.23 eV in a change of contact in spectra, against 0.20 for predicting no change, though it met the bar in devices and, over all the spectra, for a change of channel", "least_change_taken_as_resolved": "0.45 eV"}, "hole barrier": {"bar": "missed, with an error of 0.23 eV in a change of contact in spectra, against 0.20 for predicting no change, though it met the bar in devices and, over all the spectra, for a change of channel", "least_change_taken_as_resolved": "0.45 eV"}}, "failed": {"a barrier's change between two contacts, against spectra": "an error in a change of 0.23 eV, against a bar of 0.40 and 0.20 for predicting no change, though it beat that against devices"}}, "limits": "This is an ideal, clean and static contact to an undoped sheet, unlike a metal that is evaporated straight onto one. The free sheet's edges are moved rigidly, which leaves out the contact's screening of the gap and the mixing of their states. Barriers read from transistors can be far lower. Only pure Fe, Co and Ni have spin, and no charge density wave is looked for, though a contact's free top layer can relax into one. The sheet can shift one thin slab's work function by up to about 0.3 eV.", "notes": ["its edges are moved with the potential at its middle, so once carriers enter a band that lies on one side, the barriers can be off by about 0.3 eV"], "definitions": "The electron barrier is the sheet's conduction edge less the Fermi level, and the hole barrier the Fermi level less its valence edge. The spacing is between the two facing planes of atoms. The work of separation parts the two without letting either relax.", "free_sheet": {"structure": "Janus 2H", "lattice_A": [3.233, 3.233], "ionisation_energy_eV": 5.964, "electron_affinity_eV": 4.034}, "values": {"electron_barrier_eV": 0.557, "hole_barrier_eV": 1.373, "work_function_of_slab_underside_eV": 4.392, "vacuum_level_change_on_adding_sheet_eV": -0.488, "rigid_work_of_separation_J_per_m2": 0.359, "spacing_between_outer_planes_A": 3.064}, "cells": [{"contact_thickness": "8 planes", "contact_strains": [-0.0285, -0.0432], "area_A2": 36.21, "weight": 0.5, "values": {"electron_barrier_eV": 0.543, "hole_barrier_eV": 1.387, "work_function_of_slab_underside_eV": 4.349, "vacuum_level_change_on_adding_sheet_eV": -0.457, "rigid_work_of_separation_J_per_m2": 0.384, "spacing_between_outer_planes_A": 2.981}, "largest_force_eV_per_A": 0.021, "structure_from_learned_potential": {"cell_A": [[0.0, 5.6, 0.0], [-6.466, 0.0, 0.0], [0.0, 0.0, 29.847]], "symbols": ["W", "S", "Se", "W", "S", "Se", "W", "S", "Se", "W", "S", "Se", "Sn", "Sn", "Sn", "Sn", "Sn", "Sn", "Sn", "Sn", "Sn", "Sn", "Sn", "Sn", "Sn", "Sn", "Sn", "Sn"], "positions_A": [[-5.68, 4.434, 21.148], [-5.673, 6.302, 19.627], [-5.673, 6.303, 22.845], [-7.294, 7.237, 21.147], [-7.293, 9.101, 19.616], [-7.292, 9.101, 22.847], [-2.44, 4.438, 21.146], [-2.436, 6.302, 19.612], [-2.44, 6.301, 22.847], [-4.052, 7.234, 21.148], [-4.058, 9.1, 19.629], [-4.058, 9.102, 22.846], [-0.152, 0.011, 16.658], [-3.337, 2.801, 16.587], [-3.816, -0.009, 15.681], [-0.517, 2.798, 15.687], [-1.465, 5.599, 13.762], [-4.698, 2.799, 13.762], [-5.064, 5.599, 12.829], [-1.832, 2.799, 12.829], [-2.93, 5.598, 10.745], [-6.163, 2.798, 10.745], [-0.063, 5.598, 9.821], [-3.296, 2.798, 9.821], [-4.394, 5.596, 7.848], [-1.162, 2.797, 7.848], [-1.528, 5.597, 7.0], [-4.761, 2.797, 7.0]]}, "structure_after_dft": {"cell_A": [[0.0, 5.6, 0.0], [-6.466, 0.0, 0.0], [0.0, 0.0, 29.847]], "symbols": ["W", "S", "Se", "W", "S", "Se", "W", "S", "Se", "W", "S", "Se", "Sn", "Sn", "Sn", "Sn", "Sn", "Sn", "Sn", "Sn", "Sn", "Sn", "Sn", "Sn", "Sn", "Sn", "Sn", "Sn"], "positions_A": [[-5.662, 4.717, 21.062], [-5.655, 6.582, 19.529], [-5.661, 6.582, 22.763], [-7.275, 7.513, 21.057], [-7.278, 9.384, 19.524], [-7.28, 9.382, 22.758], [-2.429, 4.716, 21.057], [-2.426, 6.586, 19.52], [-2.423, 6.581, 22.76], [-4.04, 7.517, 21.066], [-4.046, 9.378, 19.535], [-4.042, 9.383, 22.764], [-0.193, -0.02, 16.581], [-3.33, 2.771, 16.511], [-3.833, -0.027, 15.682], [-0.524, 2.77, 15.656], [-1.465, 5.599, 13.747], [-4.698, 2.799, 13.747], [-5.064, 5.599, 12.895], [-1.832, 2.799, 12.895], [-2.93, 5.598, 10.81], [-6.163, 2.798, 10.81], [-0.063, 5.598, 9.968], [-3.296, 2.798, 9.968], [-4.394, 5.596, 8.003], [-1.162, 2.797, 8.003], [-1.528, 5.597, 7.197], [-4.761, 2.797, 7.197]]}}, {"contact_thickness": "10 planes", "contact_strains": [-0.0285, -0.0432], "area_A2": 36.21, "weight": 0.5, "values": {"electron_barrier_eV": 0.571, "hole_barrier_eV": 1.359, "work_function_of_slab_underside_eV": 4.436, "vacuum_level_change_on_adding_sheet_eV": -0.519, "rigid_work_of_separation_J_per_m2": 0.335, "spacing_between_outer_planes_A": 3.148}, "largest_force_eV_per_A": 0.032, "structure_from_learned_potential": {"cell_A": [[0.0, 5.6, 0.0], [-6.466, 0.0, 0.0], [0.0, 0.0, 32.72]], "symbols": ["W", "S", "Se", "W", "S", "Se", "W", "S", "Se", "W", "S", "Se", "Sn", "Sn", "Sn", "Sn", "Sn", "Sn", "Sn", "Sn", "Sn", "Sn", "Sn", "Sn", "Sn", "Sn", "Sn", "Sn", "Sn", "Sn", "Sn", "Sn"], "positions_A": [[-4.016, 1.381, 24.019], [-4.019, 3.248, 22.501], [-4.022, 3.25, 25.718], [-5.643, 4.181, 24.019], [-5.639, 6.049, 22.5], [-5.636, 6.05, 25.717], [-0.792, 1.385, 24.02], [-0.791, 3.248, 22.488], [-0.789, 3.25, 25.72], [-2.403, 4.185, 24.019], [-2.399, 6.049, 22.484], [-2.404, 6.049, 25.72], [-0.125, 0.009, 19.568], [-3.318, 2.799, 19.473], [-3.791, -0.01, 18.594], [-0.479, 2.798, 18.621], [-1.465, 5.599, 16.653], [-4.698, 2.799, 16.653], [-5.064, 5.599, 15.736], [-1.832, 2.799, 15.736], [-2.93, 5.598, 13.698], [-6.163, 2.798, 13.698], [-0.063, 5.598, 12.804], [-3.296, 2.798, 12.804], [-4.394, 5.596, 10.735], [-1.162, 2.797, 10.735], [-1.528, 5.597, 9.84], [-4.761, 2.797, 9.84], [-5.859, 5.595, 7.85], [-2.626, 2.796, 7.85], [-2.993, 5.596, 7.0], [-6.226, 2.796, 7.0]]}, "structure_after_dft": {"cell_A": [[0.0, 5.6, 0.0], [-6.466, 0.0, 0.0], [0.0, 0.0, 32.72]], "symbols": ["W", "S", "Se", "W", "S", "Se", "W", "S", "Se", "W", "S", "Se", "Sn", "Sn", "Sn", "Sn", "Sn", "Sn", "Sn", "Sn", "Sn", "Sn", "Sn", "Sn", "Sn", "Sn", "Sn", "Sn", "Sn", "Sn", "Sn", "Sn"], "positions_A": [[-4.018, 1.413, 24.085], [-4.024, 3.276, 22.557], [-4.02, 3.28, 25.782], [-5.639, 4.212, 24.08], [-5.631, 6.078, 22.548], [-5.64, 6.078, 25.779], [-0.787, 1.41, 24.072], [-0.789, 3.278, 22.535], [-0.79, 3.276, 25.775], [-2.405, 4.212, 24.075], [-2.406, 6.079, 22.537], [-2.4, 6.076, 25.777], [-0.217, -0.031, 19.432], [-3.362, 2.768, 19.361], [-3.848, -0.032, 18.512], [-0.538, 2.763, 18.502], [-1.465, 5.599, 16.582], [-4.698, 2.799, 16.582], [-5.064, 5.599, 15.669], [-1.832, 2.799, 15.669], [-2.93, 5.598, 13.624], [-6.163, 2.798, 13.624], [-0.063, 5.598, 12.806], [-3.296, 2.798, 12.806], [-4.394, 5.596, 10.739], [-1.162, 2.797, 10.739], [-1.528, 5.597, 9.866], [-4.761, 2.797, 9.866], [-5.859, 5.595, 7.882], [-2.626, 2.796, 7.882], [-2.993, 5.596, 7.044], [-6.226, 2.796, 7.044]]}}], "notes_on_the_results": {"notes": ["the sheet is polar, so its ionisation energy and affinity are those of the side that faces the contact; on the free sheet's far side the vacuum level differs from that side's by −0.71 eV, in r²SCAN"]}, "run_times": ["starting structure from the learned potential PET-MAD, 2 runs (28 to 32 atoms): 26 to 36 s each on 16 vCPUs (AMD EPYC).", "r²SCAN+rVV10 relaxation in our DFT code, 2 runs (28 to 32 atoms): 88 to 188 s each on 16 vCPUs (AMD EPYC).", "r²SCAN+rVV10 single point in our DFT code, 2 runs (28 to 32 atoms): 84 to 163 s each on 16 vCPUs (Intel Xeon).", "r²SCAN+rVV10 single points on the whole and its two parts in our DFT code, 2 runs (28 to 32 atoms): 91 to 105 s each on 16 vCPUs (AMD EPYC, Intel Xeon)."]}